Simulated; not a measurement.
{"series": "Exchange of Me in AlMe2(OiPr) with a co-reactant, in the gas", "what_changes": "the co-reactant", "about": "These values are gathered from the members' own records, and the series may have further members that aren't given here. A pair of members is compared in the methods that have both. The methods disagree on it if two put it in opposite orders, each by more than any stated margin, and it's otherwise too close to tell if one is within that margin. Signs are counted likewise. A percentage is null where the mean size is within the margin. Agreement between methods doesn't show that they're right.", "quantities": [{"quantity": "the reaction's enthalpy at 298 K, in kJ/mol", "methods_and_checks": ["Single points, in Gaussian bases, on PBE0-D3(BJ) structures, with shared vibrational and spin–orbit terms. CCSD(T) is in a triple-zeta basis, with MP2's correction to quadruple zeta. A member may never have been made. The check that follows covers only the members that are marked as within it. On 30 measured exchange enthalpies (nearly all the mean, per ligand, of replacing all of a centre's halides, methyls or hydrides with HF or water), ωB97M-V is off by a mean of 5 kJ/mol (11%), and passes the marks that were set beforehand."], "members": [{"member": "HF, which leaves F on the centre and gives H–Me", "note": "It's within the check.", "ωB97M-V": -188.8, "PBE0-D3(BJ)": -182.0, "r²SCAN-D4": -194.7, "ωB97M(2)": -189.3, "CCSD(T)": -191.7}, {"member": "NH3, which leaves NH2 on the centre and gives H–Me", "ωB97M-V": -91.7, "PBE0-D3(BJ)": -88.0, "r²SCAN-D4": -94.4, "ωB97M(2)": -92.7, "CCSD(T)": -94.8}, {"member": "H2O, which leaves OH on the centre and gives H–Me", "ωB97M-V": -137.3, "PBE0-D3(BJ)": -131.5, "r²SCAN-D4": -142.0, "ωB97M(2)": -138.1, "CCSD(T)": -140.3}], "agreement": {"margin": 4.0, "all methods": {"on_each_member's_sign": {"agree": 3, "disagree": 0}, "on_each_pair's_order": {"agree": 3, "disagree": 0}}, "PBE0-D3(BJ) against ωB97M-V": {"on_each_member's_sign": {"agree": 3, "disagree": 0}, "on_each_pair's_order": {"agree": 3, "disagree": 0}, "mean_difference": 5.43, "mean_absolute_difference_as_percent_of_the_mean_size": 3.9, "mean_absolute_difference_in_changes_between_members_as_percent_of_their_mean_size": 3.2}, "r²SCAN-D4 against ωB97M-V": {"on_each_member's_sign": {"agree": 3, "disagree": 0}, "on_each_pair's_order": {"agree": 3, "disagree": 0}, "mean_difference": -4.43, "mean_absolute_difference_as_percent_of_the_mean_size": 3.2, "mean_absolute_difference_in_changes_between_members_as_percent_of_their_mean_size": 3.3}, "ωB97M(2) against ωB97M-V": {"on_each_member's_sign": {"agree": 3, "disagree": 0}, "on_each_pair's_order": {"agree": 3, "disagree": 0}, "mean_difference": -0.767, "mean_absolute_difference_as_percent_of_the_mean_size": 0.6, "mean_absolute_difference_in_changes_between_members_as_percent_of_their_mean_size": 0.5}, "CCSD(T) against ωB97M-V": {"on_each_member's_sign": {"agree": 3, "disagree": 0}, "on_each_pair's_order": {"agree": 3, "disagree": 0}, "mean_difference": -3.0, "mean_absolute_difference_as_percent_of_the_mean_size": 2.2, "mean_absolute_difference_in_changes_between_members_as_percent_of_their_mean_size": 0.2}}}, {"quantity": "the saddle point's enthalpy over the separate reactants at 298 K, in kJ/mol", "methods_and_checks": ["Single points, in Gaussian bases, on PBE0-D3(BJ) structures, with shared vibrational and spin–orbit terms. CCSD(T) is in a triple-zeta basis, with MP2's correction to quadruple zeta. A member may never have been made. The check that follows covers only the members that are marked as within it. A check on 9 measured activation energies (of β-hydride elimination from alkyls of B, Al and Ga, and of the decay of SiH4, Si2H6 and GeH4) missed its marks, as only 5 gave a saddle in PBE0. With ωB97M-V added for such saddles, 9 of the same cases give one, and ωB97M-V is off by a mean of 10 kJ/mol (6.3%), and most on Si2H6, whose saddle lies under its products. Its changes between like molecules are 83% off, and too few are clear for a verdict. Any complex of the two reactants isn't calculated here. Where a Lewis acid meets a base such as NH3 or H2O, the barrier from their complex can be higher by 100 kJ/mol or more."], "members": [{"member": "HF, which leaves F on the centre and gives H–Me", "note": "The saddle lies below the separate reactants, which first bind to each other.", "ωB97M-V": -20.2, "PBE0-D3(BJ)": -24.7, "r²SCAN-D4": -33.9, "ωB97M(2)": -14.6, "CCSD(T)": -14.5}, {"member": "NH3, which leaves NH2 on the centre and gives H–Me", "ωB97M-V": 27.3, "PBE0-D3(BJ)": 13.0, "r²SCAN-D4": 5.9, "ωB97M(2)": 32.1, "CCSD(T)": 29.5}, {"member": "H2O, which leaves OH on the centre and gives H–Me", "note": "The saddle lies below the separate reactants, which first bind to each other.", "ωB97M-V": -5.9, "PBE0-D3(BJ)": -15.4, "r²SCAN-D4": -25.8, "ωB97M(2)": -0.9, "CCSD(T)": -2.4}], "agreement": {"margin": 4.0, "all methods": {"on_each_member's_sign": {"agree": 2, "disagree": 0, "too_close_to_tell": 1}, "on_each_pair's_order": {"agree": 3, "disagree": 0}}, "PBE0-D3(BJ) against ωB97M-V": {"on_each_member's_sign": {"agree": 3, "disagree": 0}, "on_each_pair's_order": {"agree": 3, "disagree": 0}, "mean_difference": -9.43, "mean_absolute_difference_as_percent_of_the_mean_size": 53.0, "mean_absolute_difference_in_changes_between_members_as_percent_of_their_mean_size": 20.6}, "r²SCAN-D4 against ωB97M-V": {"on_each_member's_sign": {"agree": 3, "disagree": 0}, "on_each_pair's_order": {"agree": 3, "disagree": 0}, "mean_difference": -18.3, "mean_absolute_difference_as_percent_of_the_mean_size": 103.0, "mean_absolute_difference_in_changes_between_members_as_percent_of_their_mean_size": 16.2}, "ωB97M(2) against ωB97M-V": {"on_each_member's_sign": {"agree": 2, "disagree": 0, "too_close_to_tell": 1}, "on_each_pair's_order": {"agree": 3, "disagree": 0}, "mean_difference": 5.13, "mean_absolute_difference_as_percent_of_the_mean_size": 28.8, "mean_absolute_difference_in_changes_between_members_as_percent_of_their_mean_size": 1.7}, "CCSD(T) against ωB97M-V": {"on_each_member's_sign": {"agree": 2, "disagree": 0, "too_close_to_tell": 1}, "on_each_pair's_order": {"agree": 3, "disagree": 0}, "mean_difference": 3.8, "mean_absolute_difference_as_percent_of_the_mean_size": 21.3, "mean_absolute_difference_in_changes_between_members_as_percent_of_their_mean_size": 7.4}}}]}